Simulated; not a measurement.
{"formula": "TiNb4V", "space_group": "P-1", "property": "magnetic ground state among collinear orders", "method": {"name": "r²SCAN", "program": "dft", "known_error": "On metals of V to Ni other than oxides and halides in our tests, it told rightly whether a magnet has a net moment or is an antiferromagnet in 82 of 96, made strong magnets' net moments 14% too large on average, and gave moments to 13 of 22 that have no magnetic order. Its competing phases and elements may have used any of our builds. Put on one zero, their energies agreed within 0.13 meV per atom in nine of ten, but about one magnetic run in fifty ended in another state."}, "notes": ["The moments are spins alone, and a site's is that within a sphere whose radius is about 0.4 of its atom's shortest bond.", "A label such as Nb1 counts that element's sites, in the structure's order.", "Plain r²SCAN's moments in the antiferromagnetic metals that we tested were about right where the measured ones are large, but 1 to 2 μB too high where those are about 2 μB or less. Plain r²SCAN also gives moments, small or large, to many metals that have no magnetic order."], "caution": "Some of these results are doubtful; see the notes after them.", "structure": {"cell": {"a": 3.283, "b": 5.34, "c": 6.603, "alpha": 69.31, "beta": 88.39, "gamma": 73.93}, "sites": [["Ti", "1a", 0, 0, 0], ["Nb", "2i", 0.3359, 0.3345, 0.1707], ["Nb", "2i", 0.3376, 0.3313, 0.6593], ["V", "1b", 0, 0, 0.5]], "relaxed_in": "r²SCAN", "starting_structure": "a calculated one from the Alexandria database"}, "values": {"magnetic_order": "antiferromagnetic", "kind_of_order_is_decided_in_this_method": true, "net_moment_μB_per_formula_unit": 0.0, "site_moments_μB": {"Ti": [0.6, -0.6], "Nb1": [0.13, -0.13], "Nb2": [0.08, -0.08], "V": [1.35, -1.35]}, "list_of_orders": [{"order": "the ground state's order (spins opposed in all of the Ti–Ti pairs at 3.28 Å, all of the V–V pairs at 3.28 Å, all of the Ti–V pairs at 3.30 Å and none at 5.19 Å)", "energy_meV_per_magnetic_atom": -51}, {"order": "spins opposed in all of the V–V pairs at 3.28 Å (no moment on Ti)", "energy_meV_per_magnetic_atom": -22}, {"order": "spins opposed in all of the Ti–Ti pairs at 3.28 Å, all of the V–V pairs at 3.28 Å, all of the Ti–V pairs at 3.30 Å and all at 5.19 Å (0.3 μB on Ti)", "energy_meV_per_magnetic_atom": -16.3}, {"order": "parallel spins (0.1 μB on Ti and 1.1 μB on V)", "energy_meV_per_magnetic_atom": 0}]}, "ground_state": {"method": "r²SCAN", "program": "dft", "energy_above_hull_meV_per_atom": 69}, "notes_on_the_results": {"notes": ["By their coarse meshes of k-points, the list's energies can be several meV off.", "Spins are opposed in all of the V–V pairs at 3.28 Å. The spins form alternating (110) layers, 3.1 Å apart.", "This is the lowest state found from 27 collinear starts. The list's distances and energies, per V, are from rougher runs with fewer k-points, on one structure close to the final one. With the two compared states relaxed and with the full k-points, this state lies 34 meV per V below parallel spins. The list leaves out further states, from +14.0 up."]}}